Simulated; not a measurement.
{"formula": "SrCrO(AsO4)", "space_group": "C2/c", "property": "Bader charges", "method": {"name": "r²SCAN+U (U = 1 eV on Cr), with Bader's analysis of the density", "program": "our DFT code", "known_error": "In our tests on over 100 crystals, our DFT code's and VASP's mean charges of an element differed by 0.01 e in the median, and by about 0.3 e at most, in perchlorates, where our DFT code's match a calculation with all the electrons."}, "notes": ["A Bader charge is not an oxidation state: in a salt it's usually smaller, and in an alloy it also counts how the atoms share the space.", "Our own script averages the atoms' charges, and gives any maximum of the density on a bond between two like atoms of a non-metal or metalloid to those atoms.", "The remaining notes are on the crystal's structure and ground state.", "In our tests on oxides, the gap in r²SCAN with a U missed measured ones by 0.5 eV on average, and was about as often too wide as too narrow.", "r²SCAN+U can choose the wrong magnetic order, or give one to a crystal that really has none."], "structure": {"cell": {"a": 6.819, "b": 9.055, "c": 7.138, "beta": 113.54}, "sites": [["Sr", "4e", 0, 0.3276, 0.25], ["Cr", "4a", 0, 0, 0], ["As", "4e", 0, 0.6875, 0.25], ["O", "4e", 0, 0.0666, 0.25], ["O", "8f", 0.1022, 0.2078, 0.6134], ["O", "8f", 0.1838, 0.425, 0.9219]], "relaxed_in": "r²SCAN+U (U = 1 eV on Cr)", "starting_structure": "a calculated one from the Alexandria database"}, "values": {"mean_charges_e": {"Sr": 1.66, "Cr": 1.92, "As": 2.81, "O": -1.28}, "mean_basin_volumes_Å3": {"Sr": 16.1, "Cr": 8.0, "As": 7.6, "O": 13.9}}, "ground_state": {"method": "r²SCAN+U", "program": "our DFT code", "energy_above_hull_meV_per_atom": 63, "magnetic_order": "antiferromagnetic"}, "run_times": {"this_property": ["Our DFT code, r²SCAN+U single point with Bader charges (32 atoms, 100 k-points, spin-polarised): 44 s on 16 vCPUs (AMD EPYC)."]}}